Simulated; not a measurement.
{"formula": "CsNaGa2H8", "space_group": "R-3", "property": "effective masses", "method": {"name": "r²SCAN without spin–orbit coupling or phonons, as the bare bands' conductivity masses, averaged over each edge's carriers at 300 K", "program": "The DFT code and BoltzTraP2 26.3.1", "known_error": "We have no test on bands as narrow as its holes', whose masses depend strongly on the functional, and whose real carriers often hop as small polarons, while in our tests the electrons' masses of 12 semiconductors were 8% off HSE06's."}, "notes": ["A carrier's mass is the harmonic mean over directions.", "The distance to the next band is the least at one k-point, among the states within 0.1 eV of the edge.", "Coordinates of k are in the reciprocal axes of the conventional cell.", "The remaining notes are on the crystal's structure and ground state.", "The gap in r²SCAN is typically 20 to 30% too narrow, by our tests."], "structure": {"cell": {"a": 5.307, "c": 24.59}, "sites": [["Cs", "3a", 0, 0, 0], ["Na", "3b", 0, 0, 0.5], ["Ga", "6c", 0, 0, 0.2417], ["H", "6c", 0, 0, 0.3066], ["H", "18f", 0.0114, 0.2898, 0.2224]], "relaxed_in": "r²SCAN", "starting_structure": "a calculated one, made by putting other elements into a structure from the Materials Project or the Crystallography Open Database and relaxing it with the learned potential PET-OMat"}, "values": {"electron_mass_mₑ": 0.64, "electron_masses_by_direction_mₑ": {"in the ab plane": 0.6, "along c": 0.72}, "electron_density_of_states_mass_mₑ": 1.6, "effective_density_of_conduction_states_at_300_K_per_cm3": 5.3e+19, "conduction_bottom_at": "zone-boundary point k = (0, 0.5, 1)", "distance_to_the_next_conduction_band_eV": 0.62, "hole_mass_mₑ": 3.2, "hole_masses_by_direction_mₑ": {"in the ab plane": 3.0, "along c": 3.7}, "hole_density_of_states_mass_mₑ": 8.1, "effective_density_of_valence_states_at_300_K_per_cm3": 5.8e+20, "valence_top_at": "near k = (0, 0.17, 0.33)", "distance_to_the_next_valence_band_eV": 0.03}, "ground_state": {"method": "r²SCAN", "program": "dft", "energy_above_hull_meV_per_atom": 5, "magnetic_order": "none"}, "run_times": {"this_property": ["r²SCAN single point with band energies, 2 runs (12 atoms, 49 k-points): 5 s (bands at 1 k-point) and 6 s (bands at 46 k-points) on 4 vCPUs (AMD EPYC).", "r²SCAN single point with band energies, 5 runs (12 atoms, 49 k-points): from 5 s (bands at 157 k-points) to 15 s (bands at 263 k-points) on 16 vCPUs, summing to 42 s.", "BoltzTraP2, band interpolation and Boltzmann transport (12 atoms, 6 bands, 727 irreducible k-points): 28 s on 4 vCPUs (Intel Xeon).", "Together these used 14 vCPU-minutes."]}}